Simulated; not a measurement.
{"formula": "MnReO4", "space_group": "P2/c", "property": "magnetic ordering temperature, exchange couplings and magnons", "method": {"name": "r²SCAN linear response, with a classical Monte Carlo", "program": "The DFT code and UppASD 6.0.2"}, "notes": ["These values belong to the calculated collinear order, which may well not be the real one, and another order would have others.", "The spins are turned slightly, with all the electrons free to relax, and the energy is mapped on E = −Σ J e·e over pairs of unit vectors, so a positive J favours parallel spins.", "The response leaves out the U with which the crystal was relaxed.", "The model leaves out anisotropy, which can hold a collinear order against a small gain.", "The Curie–Weiss temperature is much rougher than an ordering temperature, and can have the wrong sign where couplings compete.", "A coupling's neighbours are the number of such pairs that an atom of its first site has, on average.", "The values leave out spin–orbit coupling.", "The remaining notes are on the crystal's structure and ground state.", "The measured crystal that matches it was made under high pressure, and may be only metastable at normal pressure.", "The magnetic orders were compared without spin–orbit coupling, which is strong on Re, and can change which is lowest.", "r²SCAN+U can choose the wrong magnetic order, or give one to a crystal that really has none."], "caution": "Some of these results are doubtful; see the notes after them.", "values": {"neel_temperature_K": null, "mean_field_temperature_K": null, "curie_weiss_temperature_K": -93, "model_keeps_the_order": false, "magnon_bandwidth_meV": null, "mean_spins_with_what_they_induce_μB": {"Mn": 4.58, "Re": 0.76}, "chief_couplings": [{"pair": "Re–Re", "distance_Å": 3.17, "neighbours": 1, "spins": "opposed", "J_meV": 10.0}, {"pair": "Re–Re", "distance_Å": 3.17, "neighbours": 1, "spins": "opposed", "J_meV": 3.5}, {"pair": "Mn–Mn", "distance_Å": 3.22, "neighbours": 1, "spins": "parallel", "J_meV": 4.2}, {"pair": "Mn–Mn", "distance_Å": 3.22, "neighbours": 1, "spins": "parallel", "J_meV": -1.0}, {"pair": "Mn–Re", "distance_Å": 3.53, "neighbours": 1, "spins": "opposed", "J_meV": -14.3}, {"pair": "Mn–Re", "distance_Å": 3.53, "neighbours": 1, "spins": "parallel", "J_meV": 11.4}, {"pair": "Mn–Re", "distance_Å": 3.65, "neighbours": 1, "spins": "parallel", "J_meV": -4.5}, {"pair": "Mn–Re", "distance_Å": 3.65, "neighbours": 1, "spins": "opposed", "J_meV": 4.1}, {"pair": "Mn–Re", "distance_Å": 3.71, "neighbours": 4, "spins": "half opposed", "J_meV": {"from": -22.9, "to": 5.5}}, {"pair": "Mn–Re", "distance_Å": 6.2, "neighbours": 1, "spins": "opposed", "J_meV": -3.6}, {"pair": "Mn–Re", "distance_Å": 6.2, "neighbours": 1, "spins": "parallel", "J_meV": -0.4}]}, "structure": {"cell": {"a": 4.751, "b": 5.618, "c": 5.143, "beta": 93.07}, "sites": [["Mn", "2e", 0, 0.1719, 0.25], ["Re", "2f", 0.5, 0.6657, 0.25], ["O", "4g", 0.2385, 0.1338, 0.6096], ["O", "4g", 0.2934, 0.3891, 0.0647]], "relaxed_in": "r²SCAN+U (U = 1.7 eV on Mn)", "starting_structure": "a measured one from the Crystallography Open Database"}, "measured": ["The measured magnetic order is antiferromagnetic (quoted by Nocerino et al., arXiv:2209.11966, 2022).", "The measured Néel temperature is 275 K, by SQUID magnetometry (Bramnik et al., Acta Crystallographica Section B Structural Science, 2005).", "A real order can be non-collinear, or repeat over a longer distance than any of the few arrangements that are calculated."], "ground_state": {"method": "r²SCAN+U", "program": "dft", "energy_above_hull_meV_per_atom": 5, "magnetic_order": "antiferromagnetic"}, "notes_on_the_results": {"notes": ["In this calculation it is an insulator, with a gap of 0.45 eV. That is judged on a k-mesh, between whose points so narrow a gap may close.", "All of one atom's couplings add up to: Mn +86.2, Re +54.9 meV. In such a sum each counts as positive where it favours this order. The model fades them out between 7 and 14 Å, and each sum is of the faded ones, though the chief couplings are given whole. Couplings that aren't listed change these sums markedly. Pairs that the crystal's symmetry relates have different couplings in this order, which no Heisenberg model on a rigid lattice would give. One cause may be that the order strains the cell, so that the pairs' lengths differ from those listed by up to 0.08 Å. The couplings are therefore averaged, and then add up to: Mn +25.9, Re −5.45 meV. In the model, parallel spins lie 26 meV per spin above this order, with the structure held.", "Cooled in UppASD, the model ends in another collinear order, 18 meV per spin below this order. That gain is 78.1% of the cooled state's energy. In that state the Re–Re pairs at 3.17 Å that are opposed in this order have a mean cosine of +1.00, and the Mn–Re pairs at 3.71 Å that are parallel in this order have a mean cosine of −1.00. That is for the averaged couplings. With those that were calculated, a small turn lowers this order's energy markedly, so a canted state or another order may lie lower.", "In a classical Monte Carlo (UppASD) the cooled state orders at 134 K, against 187 K in mean field. Since that state isn't the collinear order that was calculated, neither of its temperatures is given as a value. Couplings from small turns may not hold so far from the calculated order, so they suggest only that turning some spins would lower it.", "The response is on a k-mesh of 108 points, with a smearing of 0.05 eV.", "With the same couplings, quantum spins that all had one S would have mean-field and Curie–Weiss temperatures (S + 1)/S times as large as these classical ones. But the model's moments differ in size, and if the real spins do too, no such factor holds.", "For Cr, Mn, Fe and Ni, r²SCAN's couplings are usually too strong (judging by Alaei et al., arXiv:2504.15764). Classical spins order too low, which partly hides that in the temperature.", "The remaining notes are on the crystal's structure and ground state.", "In its magnetic order, a distortion strains the crystal by up to 1.9% and shifts atoms by up to 0.08 Å, which is averaged out in the structure that is given.", "The crystal has moments on Re, which has no U, and in our tests on such compounds the gap in r²SCAN+U was typically a third of HSE06's."]}, "run_times": {"this_property": ["r²SCAN single point (24 atoms, 60 k-points, spin-polarised, light settings): 25 s on 16 vCPUs (AMD EPYC).", "r²SCAN single point with exchange couplings (24 atoms, 108 k-points, spin-polarised): 8.7 min on 16 vCPUs (Intel Xeon).", "UppASD, classical Heisenberg Monte Carlo temperature scan with the model's ground state (8 spins and 1,336 couplings per cell, supercells of some thousands of spins): 5.6 min on 2 vCPUs (AMD EPYC).", "Together these used 2.6 vCPU-hours."]}}